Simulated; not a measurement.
{"formula": "CaMgZn", "space_group": "P2_1/c", "property": "optical response and colour of a metal", "method": {"name": "r²SCAN", "program": "dft", "known_error": "In our tests on 21 metals, its reflectance near 633 nm missed the measured one by 4 percentage points in the median, but by 19 to 28 in copper, TiN and AuAl₂, and in an earlier test by 38 in VN."}, "notes": ["The spectrum is that of independent particles, without local fields or spin–orbit coupling. The free electrons' damping isn't calculated, but taken as 0.1 eV. The transitions between bands are smeared by 0.1 eV, and their lifetimes, which would smooth peaks and dips, are left out.", "A reflectance is a flat surface's at normal incidence, and the colour is that of its mirror reflection in daylight. They and ε are means over polarisations. The film is free-standing and has that mean ε, and the sunlight is AM1.5G. The sphere is far smaller than the wavelength, and a value for a range is a mean over photon energy.", "The lowest plasmon is taken as the first energy at which ε₁ rises through zero with an ε₂ under 2, or under 5 if that zero is sharp. The strongest peak of energy loss can lie far higher. Over 8 eV ε₁ often grazes zero, so the plasmon can be many eV wide, and another zero could have counted. Its energy hasn't been tested against measurement."], "structure": {"cell": {"a": 6.663, "b": 5.873, "c": 8.173, "beta": 111.32}, "sites": [["Ca", "4e", 0.1701, 0.1085, 0.3708], ["Mg", "4e", 0.4166, 0.6085, 0.3013], ["Zn", "4e", 0.1789, 0.6024, 0.5246]], "relaxed_in": "r²SCAN", "starting_structure": "a calculated one from the Alexandria database"}, "values": {"unscreened_plasma_energy_of_free_electrons_eV": 3.98, "least_unscreened_plasma_energy_over_polarisations_eV": 3.26, "polarisation_of_plasmon_and_onset": "in the direction in which the crystal conducts best", "lowest_plasmon_eV": 10.64, "interband_onset_eV": null, "reflectance_percent": {"450 nm": 69, "550 nm": 77, "633 nm": 79, "650 nm": 79}, "permittivity_at_633_nm": {"ε1": -16, "ε2": 9.8}, "interband_ε2": {"0.5 eV": 112, "0.75 eV": 66, "1 eV": 39, "1.25 eV": 27, "1.5 eV": 20, "2 eV": 9.0, "3 eV": 4.2, "5 eV": 3.6}, "plasmonic_quality_−ε1/ε2_at_633_nm": 1.7, "colour_CIELAB": {"L*": 90, "a*": -1, "b*": 6, "C*": 6}, "sunlight_absorbed_by_an_opaque_piece_percent": 23, "daylight_through_a_10_nm_film_percent": 39, "width_of_hyperbolic_range_eV": 0.0, "absorption_of_a_small_sphere_in_water_um2_per_um3": {"400 to 700 nm": 27, "700 to 1350 nm": 3.1}, "mean_interband_ε2_from_800_to_2500_nm": 47}, "ground_state": {"method": "r²SCAN", "program": "dft", "energy_above_hull_meV_per_atom": 25, "magnetic_order": "none"}, "notes_on_the_results": {"notes": ["The free electrons' plasma energy is 3.98 eV (4.8 at 6° from a, 3.8 nearly perpendicular to the ab plane and 3.3 along b). The plasmon is given for light polarised in the direction in which the crystal conducts best. With the transitions between bands, the lowest plasmon lies at 10.64 eV, where that polarisation's ε₁ rises through zero and ε₂, with the free electrons' part, is 0.30.", "Up to 8 eV, the mean ε₂ of the transitions between bands has a local peak of 3.7 at 4.6 eV. For light polarised in the direction in which the crystal conducts best, the ε₂ of the transitions between bands is already over 1 at 0.3 eV, the lowest energy that is looked at, so no onset is given. A clear window, in which it stays under 1 just above the plasmon, is looked for only where the plasmon lies under 5 eV.", "At 633 nm, depending on the polarisation, the reflectance runs from 77 to 83%, a contrast of 6 points.", "Between 0.5 and 5 eV, a small sphere of it in water absorbs with its most prominent peak at 3.56 eV, where its cross-section for each volume is 126 μm² per μm³ and ε is −3.6 + 2.7i for the polarisation that absorbs most. The sphere's plasmon needs ε₁ near −3.5 and a small ε₂.", "The remaining notes are on the crystal's structure and ground state.", "Another structure of this formula, one from Alexandria in space group Pnma, lies 8 meV per atom below the crystal."]}, "run_times": {"this_property": ["r²SCAN single point with independent-particle optics (12 atoms, 200 k-points, 100-point k-mesh for the optics, 169 bands, k·p interpolation between the k-points): 39 s on 16 vCPUs (Intel Xeon)."]}}